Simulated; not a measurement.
{"formula": "C9H15ClN2O3", "space_group": "P2_1", "property": "refractive index and optical absorption", "method": {"name": "r²SCAN+rVV10 by independent particles, moved to HSE06's gap, without excitons, local fields, phonons or spin–orbit coupling", "program": "dft", "known_error": "In our tests on three crystals of molecules or rare-gas atoms the refractive index was 6 to 9% too high, partly because their relaxed cells are denser than the measured ones."}, "notes": ["Local fields, which are strong in a molecule or a molecular ion, would lower the index most along its bonds, and can halve the birefringence, though they hardly changed a carbonate's.", "The onsets rest on HSE06's gap, which is too narrow in such crystals, and leave out excitons, which lower a real edge and so take back much of that error, or reverse it. In our two tests, that gap lay 0.3 and 0.4 eV above the measured edge of absorption.", "Coordinates of k are in the reciprocal axes of the conventional cell.", "The remaining notes are on the crystal's structure and ground state.", "In a crystal of molecules, the gap in r²SCAN+rVV10 was typically 35 to 45% narrower than by G₀W₀ in our tests."], "values": {"refractive_index_at_long_wavelengths": 1.67, "electronic_permittivity": 2.77, "refractive_index_at_589_nm": 1.7, "refractive_index_at_589_nm_by_polarisation": {"at 23° from a": 1.59, "along b": 1.7, "at 38° from c": 1.79}, "birefringence_at_long_wavelengths": 0.175, "birefringence_at_589_nm": 0.196, "abbe_number": 31, "onset_of_direct_absorption_at_1_per_μm_eV": 4.65, "onset_above_band_gap_eV": 0.0, "onset_of_direct_absorption_at_10_per_μm_eV": 5.32, "direct_absorption_at_589_nm_per_μm": 0, "efficiency_of_an_ideal_solar_cell_0.5_μm_thick_by_direct_absorption_percent": 0.0}, "structure": {"cell": {"a": 7.298, "b": 5.874, "c": 13.477, "beta": 105.06}, "sites": [["C", "2a", 0.0108, 0, 0.2288], ["C", "2a", 0.108, 0.5873, 0.7002], ["C", "2a", 0.1095, 0.4461, 0.8772], ["C", "2a", 0.1304, 0.6052, 0.9563], ["C", "2a", 0.2059, 0.2391, 0.8989], ["C", "2a", 0.2265, 0.3949, 0.6717], ["C", "2a", 0.2448, 0.5607, 0.054], ["C", "2a", 0.321, 0.1922, 0.996], ["C", "2a", 0.3409, 0.3542, 0.0735], ["H", "2a", 0.0622, 0.7392, 0.5567], ["H", "2a", 0.0892, 0.8495, 0.2649], ["H", "2a", 0.0555, 0.7665, 0.942], ["H", "2a", 0.1027, 0.0408, 0.4385], ["H", "2a", 0.1102, 0.2943, 0.3839], ["H", "2a", 0.1142, 0.1321, 0.2245], ["H", "2a", 0.1978, 0.7291, 0.7361], ["H", "2a", 0.1901, 0.1114, 0.8389], ["H", "2a", 0.2599, 0.6858, 0.1148], ["H", "2a", 0.2949, 0.7218, 0.4626], ["H", "2a", 0.3768, 0.8892, 0.5534], ["H", "2a", 0.3954, 0.0314, 0.0128], ["H", "2a", 0.4247, 0.396, 0.2212], ["H", "2a", 0.4707, 0.532, 0.763], ["H", "2a", 0.4958, 0.2798, 0.6966], ["O", "2a", 0.1464, 0.2439, 0.6127], ["O", "2a", 0.2586, 0.8316, 0.5086], ["O", "2a", 0.4593, 0.3052, 0.1674], ["N", "2a", 0.0189, 0.1712, 0.3977], ["N", "2a", 0.4124, 0.403, 0.7149], ["Cl", "2a", 0.3413, 0.4893, 0.3506]], "relaxed_in": "r²SCAN+rVV10", "starting_structure": "a measured one from the Crystallography Open Database"}, "ground_state": {"method": "r²SCAN+rVV10", "program": "dft", "energy_above_hull_meV_per_atom": 122, "magnetic_order": "none"}, "notes_on_the_results": {"notes": ["Every transition is moved up by 0.83 eV, which makes the least direct gap 4.65 eV, as in HSE06. That is also its band gap.", "The transition across r²SCAN+rVV10's least direct gap, at the zone-boundary point k = (0.5, 0, −0.5), is weak: its Kane energy 2|p|²/m is 0.73 eV, as a mean over polarisations. The first transition at that point whose mean Kane energy is 1 eV or more lies 1.02 eV higher.", "Some polarisation reaches 1 per μm at 4.65 eV, and at 5.26 eV all of them do, a spread of 0.61 eV. The first polarisation lies along b and the last at 36° from c, 90° apart.", "Up to 12 eV, the mean ε₂, smoothed by 0.1 eV, has peaks of 3.4 at 5.7 eV, 1.7 at 7.0 eV and 2.6 at 11.4 eV."]}, "run_times": {"this_property": ["HSE06 single point with band energies (60 atoms, 12 k-points, bands at 6 k-points): 20 s on 16 vCPUs (AMD EPYC).", "r²SCAN+rVV10 single point with independent-particle optics (60 atoms, 32 k-points, 16-point k-mesh for the optics, 225 bands, k·p interpolation between the k-points): 23 s on 16 vCPUs (AMD EPYC).", "r²SCAN+rVV10 single point with independent-particle optics (60 atoms, 32 k-points, 1 k-point for the optics, 89 empty bands): 17 s on 16 vCPUs (AMD EPYC).", "Together these used 16 vCPU-minutes."]}}